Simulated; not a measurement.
{"formula": "PbUF7", "space_group": "P-1", "property": "electric field gradients and quadrupole couplings", "method": {"name": "r²SCAN+rVV10", "program": "dft", "known_error": "In our tests on 74 crystals, none a known magnet or with a U, 83 quadrupole couplings lay typically 10% from the measured ones, but small ones can be far off, and in four salts with nearly degenerate d orbitals Fe's Mössbauer splittings were mostly 1.6 to 3 times too large."}, "notes": ["The gradients are for atoms at rest. Vzz is the tensor's principal value of largest size. A site's number counts its element's sites in the structure's order.", "Spin–orbit coupling is left out, which can move the gradients at and beside Pb and U. In our tests it moved some heavy elements' by next to nothing, and Bi's in Bi₂Se₃ by over half.", "We haven't compared a gradient at Pb with measurement, so the known error doesn't cover it.", "The gradients are those of the magnetic state, whose order, uneven filling of the orbitals or slight distortion can give a site a gradient or an asymmetry that the structure's symmetry forbids. Where it makes a site's atoms differ, the largest is given.", "The remaining notes are on the crystal's structure and ground state.", "A partly filled 5f shell has several states in r²SCAN, and a calculation can end in one that is up to 0.1 eV per atom above the lowest, with another gap and another ranking of the magnetic orders. In our tests against measurement, r²SCAN bound uranium's fluorides and chlorides too strongly, by 0.06 to 0.24 eV per atom, and most at its highest valences.", "The ground state's moments on uranium are the spins alone, without the orbital moments that spin–orbit coupling brings. The real moments on uranium, and their order, may be quite different, or they may vanish.", "r²SCAN puts the filled 5f levels of uranium too high and the empty ones too low, so the real gap may be much wider than r²SCAN's, as it was by 1.5 to 2 eV in our tests of three dioxides.", "With spin–orbit coupling a gap in r²SCAN+rVV10 is usually too narrow, so it needn't be nearer the real one than the gap without.", "r²SCAN+rVV10 can choose the wrong magnetic order, or give one to a crystal that really has none."], "caution": "The crystal's structure or ground state is in some doubt; see the notes after the results.", "values": {"sites": {"Pb": {"Vzz_1e21_V_per_m2": -25.0, "asymmetry": 0.59}, "U": {"Vzz_1e21_V_per_m2": null}, "F1": {"Vzz_1e21_V_per_m2": 4.0, "asymmetry": 0.31, "Vzz_axis": "towards a neighbouring U"}, "F2": {"Vzz_1e21_V_per_m2": 5.63, "asymmetry": 0.36, "Vzz_axis": "at 15° to its shortest bond (to U)"}, "F3": {"Vzz_1e21_V_per_m2": 4.33, "asymmetry": 0.5, "Vzz_axis": "towards a neighbouring U"}, "F4": {"Vzz_1e21_V_per_m2": -6.03, "asymmetry": 0.32, "Vzz_axis": "at 89° to its shortest bond (to Pb)"}, "F5": {"Vzz_1e21_V_per_m2": 5.57, "asymmetry": 0.21, "Vzz_axis": "towards a neighbouring U"}, "F6": {"Vzz_1e21_V_per_m2": 4.18, "asymmetry": 0.31, "Vzz_axis": "towards a neighbouring U"}, "F7": {"Vzz_1e21_V_per_m2": 5.31, "asymmetry": 0.24, "Vzz_axis": "towards a neighbouring U"}}}, "structure": {"cell": {"a": 4.712, "b": 7.541, "c": 7.859, "alpha": 106.63, "beta": 102.88, "gamma": 89.78}, "sites": [["Pb", "2i", 0.1641, 0.3563, 0.3024], ["U", "2i", 0.3576, 0.1813, 0.7814], ["F", "2i", 0.017, 0.0588, 0.8438], ["F", "2i", 0.1015, 0.1848, 0.5261], ["F", "2i", 0.218, 0.4368, 0.9053], ["F", "2i", 0.2819, 0.55, 0.5932], ["F", "2i", 0.3149, 0.6782, 0.2801], ["F", "2i", 0.4078, 0.8056, 0.9571], ["F", "2i", 0.4804, 0.9211, 0.6575]], "relaxed_in": "r²SCAN+rVV10", "starting_structure": "a guess, made by putting other elements into another crystal's structure, and relaxing or resizing it with learned potentials"}, "ground_state": {"method": "r²SCAN+rVV10", "program": "dft", "energy_above_hull_meV_per_atom": 0, "magnetic_order": "ferromagnetic", "kind_of_order_is_decided_in_this_method": false}, "notes_on_the_results": {"notes": ["In 10²¹ V/m², Vzz comes out as +22.9 (asymmetry 0.49) at U. That isn't given as a value, since the f shell may be partly filled, and this calculation can't be relied on for which of its orbitals are filled.", "By Löwdin's projections, F2's p orbital along the axis of Vzz holds 1.76 electrons, and the two across it 1.86 each on average; F4's p orbital along the axis of Vzz holds 1.94 electrons, and the two across it 1.84 each on average; F5's p orbital along the axis of Vzz holds 1.76 electrons, and the two across it 1.85 each on average. These counts move charge from anions to cations, so they compare only between sites with like neighbours, and to about 0.03 electron. In our tests an imbalance of under 0.2 electron followed the gradient poorly.", "The remaining notes are on the crystal's structure and ground state.", "The magnetic order is undecided, since the lowest states are too close to rank with confidence."]}, "run_times": {"this_property": ["r²SCAN+rVV10 single point with electric field gradients (18 atoms, 144 k-points, spin-polarised): 80 s on 16 vCPUs (Intel Xeon).", "r²SCAN+rVV10 single point (18 atoms, 144 k-points, spin-polarised): 96 s on 16 vCPUs (Intel Xeon).", "Together these used 47 vCPU-minutes."]}}